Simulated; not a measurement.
{"formula": "La2Au4SnSb", "space_group": "P-3m1", "property": "Mössbauer parameters", "of": {"nucleus": "119Sn"}, "method": {"name": "r²SCAN", "program": "dft", "known_error": "In our tests its isomer shifts missed 27 measured ones by 0.12 mm/s on average, and its splittings were typically a quarter off, and too large for tin(II)."}, "notes": ["The parameters are for atoms at rest. Velocities are for the γ ray of 23.87 keV. The splitting has the sign of eQVzz, for the excited level's tabulated quadrupole moment Q of −132 mb (Stone, IAEA, INDC(NDS)-0833, 2021).", "The isomer shift is against CaSnO₃ or SnO₂, from the density at the nucleus by a straight line that is fitted to the measured shifts of 27 sites. How well it ranks similar crystals hasn't been tested.", "Spin–orbit coupling is left out, which can move the gradients at and beside Au, Sn and Sb. In our tests it moved some heavy elements' by next to nothing, and Bi's in Bi₂Se₃ by over half."], "values": {"sites": {"Sn": {"isomer_shift_mm_per_s": 1.9, "quadrupole_splitting_mm_per_s": 0.81, "Vzz_1e21_V_per_m2": -9.72, "asymmetry": 0, "Vzz_axis": "along c"}}}, "structure": {"cell": {"a": 4.804, "c": 9.691}, "sites": [["La", "2d", "1/3", "2/3", 0.2532], ["Au", "2d", "1/3", "2/3", 0.6075], ["Au", "2d", "1/3", "2/3", 0.9068], ["Sn", "1a", 0, 0, 0], ["Sb", "1b", 0, 0, 0.5]], "relaxed_in": "r²SCAN", "starting_structure": "a calculated one from the Open Quantum Materials Database"}, "ground_state": {"method": "r²SCAN", "program": "dft", "energy_above_hull_meV_per_atom": 21, "magnetic_order": "none"}, "notes_on_the_results": {"notes": ["By Löwdin's projections, Sn's valence shell holds 1.54 s and 3.11 p electrons, of which the p orbital along the axis of Vzz holds 1.09 electrons, and the two across it 1.01 each on average. These counts move charge from anions to cations, so they compare only between sites with like neighbours, and to about 0.03 electron. In our tests an imbalance of under 0.2 electron followed the gradient poorly. In a few test crystals an s electron was worth about +3.6 mm/s of shift, and a p electron −0.4."]}, "run_times": {"this_property": ["r²SCAN single point with electric field gradients, 2 runs (8 atoms): 9 s (1,125 k-points) and 18 s (2,601 k-points) on 16 vCPUs (AMD EPYC).", "r²SCAN single point (8 atoms, 500 k-points): 24 s on 4 vCPUs (AMD EPYC).", "Together these used 8.8 vCPU-minutes."]}}